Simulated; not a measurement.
{"formula": "KCoF3", "space_group": "Pm-3m", "property": "the elastic constants, and the bulk, shear and Young's moduli", "method": {"name": "small strains, starting from the crystal as relaxed in LDA", "program": "our DFT code", "run_in": "LDA", "as_run": ["Our DFT code strained the relaxed crystal, in LDA."], "in_general": "The cell is strained slightly along each independent direction, its atoms are relaxed, and the elastic constants are read from the stresses, in the ground state's own method and magnetic order. The moduli are Hill's means for a dense polycrystal at 0 K. They say how a perfect crystal gives at first, and nothing of when it yields or breaks. Our DFT code, VASP or ABINIT gives the forces and stresses, and our own scripts fit the constants to them. Outside our DFT code they also relax the atoms, and they correct VASP's stress for its cutoff.", "caveats": ["The ground state's runs didn't search the filling of the open d or f shell, so a state of lower energy, perhaps with a gap, may have been missed."]}, "notes": ["Our DFT code strained the relaxed crystal, in LDA."], "values": {"bulk_modulus_in_GPa": 101, "shear_modulus_in_GPa": 40, "Young's_modulus_in_GPa": 106}, "structure": {"cell": {"a": 3.942}, "sites": [["K", "1a", 0, 0, 0], ["Co", "1b", 0.5, 0.5, 0.5], ["F", "3c", 0, 0.5, 0.5]], "relaxed_in": "LDA", "starting_structure": "a measured one from the Crystallography Open Database"}, "notes_on_the_results": {"notes": ["Elastic constants in GPa (atoms relaxed under strains of about 2%, averaged over magnetic domains): C₁₁ = 178, C₁₂ = 62.6, C₄₄ = 31.2.", "A polycrystal, by Hill's mean: bulk modulus 101 GPa, shear modulus 40.0 GPa, Young's modulus 106 GPa, Poisson's ratio 0.33."]}, "run_times": {"this_calculation": ["Our DFT code, LDA relaxation in a fixed cell for the elastic constants, 5 runs (10 atoms, 2,592 k-points, spin-polarised, 1 step): 37 s to 2.6 min each on 16 vCPUs (Intel Xeon), summing to 8.4 min."]}}